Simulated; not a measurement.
{"formula": "Sr4As2Te", "space_group": "Fd-3m", "property": "refractive index and optical absorption", "method": {"name": "r²SCAN+rVV10 by independent particles, moved to HSE06's gap, without excitons, local fields, phonons or spin–orbit coupling", "program": "dft", "known_error": "In our tests on 54 crystals with direct gaps over 1.2 eV, it missed the refractive index measured below the gap by 3% on average, while Abbe numbers were about a quarter too high, and absorption near the edge was often only half the measured."}, "notes": ["If p, d or f levels of Te form a band edge, spin–orbit coupling mixes them, which can brighten a weak or forbidden transition, though not one that parity forbids.", "The onsets share the error of HSE06's gap. In our tests on 150 semiconductors to which it gave 1 to 4 eV, HSE06 missed the measured gap by 0.3 eV on average, and was up to about 1 eV too narrow in ionic ones.", "The remaining notes are on the crystal's structure and ground state.", "The gap in r²SCAN+rVV10 is typically 20 to 30% too narrow, by our tests."], "caution": "Some of these results are doubtful; see the notes after them.", "structure": {"origin_choice": 2, "cell": {"a": 13.2}, "sites": [["Sr", "32e", 0.2333, 0.2333, 0.2333], ["As", "16c", 0, 0, 0], ["Te", "8b", 0.375, 0.375, 0.375]], "relaxed_in": "r²SCAN+rVV10", "starting_structure": "a calculated one from the Alexandria database"}, "values": {"refractive_index_at_long_wavelengths": 2.28, "electronic_permittivity": 5.21, "refractive_index_at_589_nm": 2.55, "abbe_number": null, "onset_of_direct_absorption_at_1_per_μm_eV": 2.66, "onset_above_band_gap_eV": 0.79, "onset_of_direct_absorption_at_10_per_μm_eV": 2.9, "direct_absorption_at_589_nm_per_μm": 0.21, "efficiency_of_an_ideal_solar_cell_0.5_μm_thick_by_direct_absorption_percent": 8.6}, "ground_state": {"method": "r²SCAN+rVV10", "program": "dft", "energy_above_hull_meV_per_atom": 102, "magnetic_order": "none"}, "notes_on_the_results": {"notes": ["Every transition is moved up by 0.37 eV, which makes the least direct gap 1.88 eV, as in HSE06. That is also its band gap, to within 0.02 eV.", "The transition across r²SCAN+rVV10's least direct gap, at Γ, is forbidden or nearly so: its Kane energy 2|p|²/m is under 0.01 eV. The first transition at that point whose mean Kane energy is 1 eV or more lies 0.77 eV higher.", "Direct absorption that is under 1 per μm, but can still matter in a thick piece, begins at the least direct gap of 1.88 eV.", "Up to 9 eV, the mean ε₂, smoothed by 0.1 eV, has peaks of 6.7 at 3.7 eV, 6.5 at 4.4 eV and 8.0 at 5.1 eV.", "Light of 589 nm lies above the direct gap, so the index there is the real part of a complex one, which we haven't tested and which can change fast with the wavelength. The index rises by 0.3150 from 656 to 486 nm, for an Abbe number of 4.9, which doesn't count, since the crystal absorbs at or near those wavelengths.", "Sunlight (AM1.5G) offers 17.6 mA/cm² above the band gap of 1.87 eV, of which a film 500 nm thick on a mirror, with no reflection at its front, absorbs 6.0. With only the radiative loss of a perfect absorber with that gap, a film's efficiency would be 8.6%.", "Spin–orbit coupling, which is left out, narrows the least direct gap by 0.05 eV, and may move the onsets by as much.", "The remaining notes are on the crystal's structure and ground state.", "The crystal's relaxation began in space group I4_1/amd with 14 atoms in the primitive cell, and ended within 0.03 Å of the higher symmetry of space group Fd-3m."]}, "run_times": {"this_property": ["HSE06 single point with band energies (14 atoms, 16 k-points, bands at 2 k-points): 31 s on 16 vCPUs (AMD EPYC).", "r²SCAN+rVV10 single point with independent-particle optics (14 atoms, 3×3×3 k-mesh, 222 bands, k·p interpolation between the k-points): 1.8 min on 4 vCPUs (AMD EPYC).", "r²SCAN+rVV10 single point with independent-particle optics (14 atoms, 3×3×3 k-mesh, 1 k-point for the optics, 71 empty bands): 54 s on 4 vCPUs (AMD EPYC).", "Together these used 19 vCPU-minutes."]}}